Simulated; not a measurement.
{"formula": "ZnS", "space_group": "R3m", "property": "point defect", "of": {"defect": "Li on Zn's site", "site": ["Zn", "3a", 0, 0, 0]}, "method": {"name": "DD-RSH-CAM supercell at one k-point, with the atoms held where r²SCAN left them after a search in PBEsol, and corrected for its size", "program": "VASP 6.6.1, with our DFT code for the band gap and the permittivities, and pydefect 0.10.1 for the correction", "known_error": "Four deep acceptors' levels were 0.4 to 1.2 eV deeper than measured."}, "notes": ["VASP then ran DD-RSH-CAM on four of the defect's structures and on the perfect cell, with the atoms held. Those are the states that were stable in r²SCAN or might become so, and the hybrid hasn't tested any other charge. The valence-band top is the perfect cell's highest level, moved by r²SCAN's step from its k-point to the true top, and the gap of 4.1 eV is DD-RSH-CAM's by our DFT code. DD-RSH-CAM's share of exact exchange falls from 100% at short range to 18% at long range, which is the inverse of the crystal's electronic permittivity, and is half way between at 0.4 Å.", "This Li has no valence electron left to give once the defect's charge is −1, so at +1 the further holes are on the host's atoms, some of which may have formed a new bond. Only the nearest neighbours are listed, so longer bonds may be left out.", "The remaining notes are on the crystal's structure and ground state.", "The gap in r²SCAN is typically 20 to 30% too narrow, by our tests."], "caution": "Some of these results are doubtful; see the notes after them.", "values": {"host_band_gap_eV": 4.14, "stable_charges": [1, 0, -1], "further_charges_may_be_stable": true, "transition_levels": [{"charges": "+1/0", "above_valence_band_eV": 0.56, "below_conduction_band_eV": 3.57}, {"charges": "0/-1", "above_valence_band_eV": 0.58, "below_conduction_band_eV": 3.56}]}, "measured": ["Measured on ZnS (phase not stated): defect level above the valence band 150 meV, or 0.15 eV (for Li, acceptor).", "Measured on ZnS (phase not stated): defect level above the valence band 150 meV (for Li, acceptor)."], "structure": {"cell": {"a": 3.807, "c": 46.802}, "sites": [["Zn", "3a", 0, 0, 0], ["Zn", "3a", 0, 0, 0.1334], ["Zn", "3a", 0, 0, 0.2667], ["Zn", "3a", 0, 0, 0.4001], ["Zn", "3a", 0, 0, 0.5335], ["S", "3a", 0, 0, 0.0499], ["S", "3a", 0, 0, 0.1833], ["S", "3a", 0, 0, 0.3166], ["S", "3a", 0, 0, 0.45], ["S", "3a", 0, 0, 0.5834]], "relaxed_in": "r²SCAN", "starting_structure": "a measured one from the Crystallography Open Database"}, "ground_state": {"method": "r²SCAN", "program": "our DFT code", "energy_above_hull_meV_per_atom": 0, "magnetic_order": "none"}, "notes_on_the_results": {"notes": ["Charges from +1 to −1 were calculated, in a supercell of 70 atoms whose images lie 10.1 Å apart. There, at one k-point, VASP relaxed ten defect structures with PBEsol, and then, with r²SCAN, the best at each charge that the defect held. A relaxation stops, often at its first step in the second functional, once it is predicted to gain under 4 meV more in the first or 8 meV in the second, and that gain is counted. One that runs out of steps may have up to 50 meV left. The size correction (after Kumagai and Oba) uses a static permittivity of 8.3 to 8.7 by axis. Of three sites it is on the one that is lowest at a charge of −1, by 0.00 and 0.01 eV in PBEsol. Its other charges were started only there, and on another site its levels may differ. Of the five sites that Zn has, only three were calculated.", "As the Fermi level rises through the gap, the defect's charge goes from +1 to 0, then −1. (+1/0) lies 0.56 eV above the valence-band top and 3.57 eV below the conduction-band bottom. (0/−1) lies 0.58 eV above the valence-band top and 3.56 eV below the conduction-band bottom.", "Counting from the valence-band top, the study from r²SCAN's energies, in HSE06's gap of 3.4 eV, has (0/−1) at 0.42 eV. That puts (0/−1) 3.00 eV below HSE06's conduction-band bottom.", "At a charge of −1, it has 4 S at 2.37 Å, where Zn had 4 S at 2.33 Å. At a charge of 0, with one unpaired electron and 71% of the atoms' spin on seven S, it has 4 S at 2.35 to 2.41 Å, where Zn had 4 S at 2.33 Å. At a charge of +1, it has 4 S at 2.24 to 2.37 Å, where Zn had 4 S at 2.33 Å, and lies 0.5 Å off the site, and 2 S atoms have moved 0.9 Å off their sites.", "The study in r²SCAN traps a hole 0.42 eV from the valence-band top, at a charge of 0. Methods can differ by half an eV or more on such a carrier, even on one structure.", "No starting structure put a second hole into the first one's distortion, so a state with two may lie lower than any here, which would deepen its level or add one.", "The charge 0 is stable by only 0.01 eV, which is within this method's error, so it may not be stable at all.", "Another form of this crystal is 2 meV per atom lower, so this one may be unstable to a distortion that this supercell can't hold."]}, "run_times": {"this_property": ["Our DFT code, r²SCAN DFPT permittivity and Born charges with their ground state (10 atoms, 100 k-points, 240-point k-mesh for the field's response in a reduced basis): 2.9 min on 16 vCPUs (AMD EPYC).", "Our DFT code, RPA@r²SCAN dielectric matrix at one q-point with its ground state (10 atoms, 4 k-points, 817 empty bands, 150 eV screening cutoff): 13 s on 16 vCPUs (AMD EPYC).", "Our DFT code, DD-RSH-CAM single point (10 atoms, 64 k-points): 29 s on 16 vCPUs (AMD EPYC).", "Our DFT code, r²SCAN single point (10 atoms, 64 k-points): 6 s on 4 vCPUs (Intel Xeon).", "Our DFT code, HSE06 single point (10 atoms, 64 k-points): 31 s on 16 vCPUs (Intel Xeon).", "Our DFT code, r²SCAN single point with band energies (10 atoms, 121 k-points, bands at 4 k-points): 17 s on 4 vCPUs (Intel Xeon).", "Our DFT code, r²SCAN DFPT Γ-point phonons, permittivity and Born charges with their ground state (10 atoms, 100 k-points, 240-point k-mesh for the field's response in a reduced basis): 8.2 min on 16 vCPUs (Intel Xeon).", "pydefect, finite-size charge corrections, 15 runs: 2 to 3 s each on 4 vCPUs (AMD EPYC), summing to 36 s.", "Its runs, timed or not, include those on the perfect crystal, and the semilocal search for the defect's structures."]}}